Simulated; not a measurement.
{"material": "amorphous Si₃N₄", "defect": "Ga in place of Si", "method": "These results are calculated by density functional theory, in the hybrid HSE06 unless a key names another functional. The film is modelled by 6 periodic cells, with no surface, which were chosen from 32 for a low energy, a wide gap and few dangling bonds. First learned NEP potentials quenched them from the melt at about 20 K/ps and a chosen density, with springs against gas molecules, and the learned PET-MAD-S 1.6 annealed those. r²SCAN then aged each by keeping whichever of over 100 local disturbances lowered it, and r²SCAN+rVV10 relaxed it to zero stress. Plain r²SCAN then relaxed its atoms once more. Each site is a random Si atom of a cell. The film only relaxes about the defect, and isn't melted or annealed with it, so an impurity that was there during growth may be bonded otherwise. Our plane-wave PAW DFT code relaxed each charge at fixed volume and spin, first in r²SCAN (500 eV) from distorted starts and from the neighbouring charges' structures, and then in HSE06 (450 eV) from the best of those, at Γ. Spin–orbit coupling and zero-point motion are left out. Charged cells have Kumagai and Oba's correction, and vertical levels that of Gake et al., both in our own code, with the film's dielectric constants from perturbation theory in r²SCAN, at Γ in one to three of its cells.", "known_error": "In our tests, mostly on vacancies, H and main-group guests in oxides and nitrides, a site's thermodynamic level in HSE06 moved by 0.05 eV in VASP at the same structures (root mean square), by 0.2 in a cell four times as large, and by 0.2 with 60% more starts, which moved a mean of six sites by 0.1. Most hardly moved, and a few by 1 eV or more. Those starts moved HSE06's vertical levels by 0.4 eV, and formation energies in both HSE06 and r²SCAN by 0.2, apart from two sites in Si₃N₄. Where we compared them, HSE06's gaps of such cells lay from about 1.5 eV under measured ones (SiO₂ and AlN) to about 1 over (Nb₂O₅), so whether a level near an edge is in a real film's gap isn't settled.", "check_against_measurements": "We found no measured level of an identified defect in an amorphous nitride. In HSE06, eleven vertical levels in amorphous oxides were 0.9 eV from measured absorption, photoemission and detrapping energies (root mean square), which misses our bar of 0.6, though an absorption also has the attraction that these leave out. The error in a change was 1.2 eV, against 2.1 for predicting none. HSE06's thermodynamic levels in two silicate glasses failed against redox potentials in melts: under 80% of pairs were in order, and changes were worse than predicting none. A melt compensates each charge and these cells don't, and the errors follow the defect's charge, by about 1 eV for each unit.", "definitions": "A level is the Fermi level at which two relaxed charges are equal in energy, whatever barrier lies between them. A vertical level keeps the atoms of its first charge, and has no attraction between electron and hole. Each method's edges are its own highest filled and lowest empty levels of the same cell with nothing added. They can be tail states, and they and the film's own traps can lie on the miscoordinated atoms that a fast quench leaves. U is the level at which a charge gains an electron less that at which it loses one. It is given only at sites where every carrier is on or beside the defect, and the spin on the Ga changes in both steps with no bond between anions made or broken, so its mean needn't be the difference of the mean levels. A carrier counts as spread if under about half of it lies in a sphere of 15 atoms' volume. So small a cell can't hold a shallow, hydrogen-like state. A state with no unpaired electron is spin-restricted. Each method has its own state of each charge, which is the lowest that it found, except that one with a spread carrier has to be 0.7 eV lower to count, and one with a carrier trapped elsewhere 0.5 eV. Charges that weren't tried can be lower, as the film itself can trap further carriers. A bond is any contact within 0.45 Å of the covalent radii's sum that no third atom bridges at over 80°. Formation energies have the Fermi level at the method's own valence edge, and exchange atoms with α-Ga and Si. They leave out what the glass itself gained, where undoing the defect shows a gain. If the Ga held all the change, its formal valence would be the charge plus 4. An atom's spin or share is that in its Voronoi cell.", "charges_tried": ["0", "−1", "−2", "−3"], "site": "3 of 6", "place_angstrom": [1.0, 5.84, 5.91], "bonds_of_the_Si_that_was_there_in_r2scan": "N at 1.74, N at 1.77, N at 1.78, N at 1.81 Å", "the_host_cells_atoms_by_number_of_bonds_in_r2scan": {"N": {"2": 2, "3": 58, "4": 4}, "Si": {"4": 46, "5": 2}}, "structure_before_relaxing_made_from_the_r2scan_host": {"lattice_angstrom": [[10.363, -0.041, -0.136], [-0.044, 10.863, -0.003], [-0.137, -0.004, 10.615]], "positions_angstrom": {"N1": [3.04, 2.51, 8.43], "N2": [-0.09, 9.05, 1.24], "N3": [1.96, 9.87, 6.26], "N4": [-0.07, 11.38, 4.75], "N5": [0.28, 3.41, 8.57], "N6": [6.81, 1.57, 6.49], "N7": [0.49, 6.35, 8.91], "N8": [5.92, 7.85, 3.99], "N9": [4.31, 0.57, 6.84], "N10": [3.05, 3.86, 4.14], "N11": [4.93, 1.54, 4.39], "N12": [10.06, 4.34, 0.41], "N13": [9.51, 6.53, 1.94], "N14": [2.11, 1.58, 4.83], "N15": [7.26, 5.48, 0.38], "N16": [8.99, 7.84, 4.51], "N17": [4.69, 0.67, 9.92], "N18": [4.78, 9.0, 10.05], "N19": [0.64, 0.8, 7.42], "N20": [9.69, 5.72, 6.24], "N21": [2.15, 7.24, 5.91], "N22": [6.83, 2.34, 9.8], "N23": [4.6, 6.34, 0.4], "N24": [0.63, 3.12, 2.92], "N25": [9.13, 1.8, 0.97], "N26": [2.05, 4.66, 6.71], "N27": [8.69, 7.51, 9.84], "N28": [7.23, 5.23, 6.66], "N29": [8.1, 3.93, 2.38], "N30": [4.66, 8.51, 6.81], "N31": [4.69, 3.41, 6.43], "N32": [3.4, 6.92, 8.5], "N33": [0.88, 5.75, 4.14], "N34": [4.54, 5.79, 5.53], "N35": [4.69, 3.61, 0.44], "N36": [1.81, 2.39, 0.62], "N37": [10.05, 8.76, 7.19], "N38": [7.55, 8.2, 1.79], "N39": [2.55, 10.18, 0.77], "N40": [6.65, 3.65, 4.76], "N41": [8.69, -0.62, 2.88], "N42": [6.31, 1.79, 1.8], "N43": [3.6, 1.41, 2.37], "N44": [8.1, 1.71, 3.92], "N45": [7.56, 7.81, 6.54], "N46": [8.73, 0.95, 8.56], "N47": [0.87, 8.62, 3.64], "N48": [9.04, 2.95, 6.47], "N49": [3.75, 7.38, 2.89], "N50": [0.96, 0.48, 2.42], "N51": [7.62, 5.99, 4.08], "N52": [3.59, 9.48, 4.52], "N53": [2.67, 10.45, 8.66], "N54": [5.63, 10.14, 2.57], "N55": [8.56, 5.0, 8.76], "N56": [6.17, 7.05, 8.76], "N57": [2.23, 7.42, 0.35], "N58": [7.39, 10.55, 0.2], "N59": [5.56, 5.2, 2.7], "N60": [2.22, 4.71, 9.71], "N61": [8.18, 10.38, 5.86], "N62": [0.71, 9.08, 9.41], "N63": [2.53, 4.99, 1.76], "N64": [6.62, 9.94, 8.14], "Si65": [9.86, 1.98, 7.73], "Si66": [3.51, 10.14, 10.1], "Si67": [7.54, 6.21, 9.46], "Si68": [3.42, 2.16, 3.93], "Si69": [7.61, 0.29, 7.33], "Si70": [-0.07, 7.1, 3.56], "Si71": [3.61, 1.02, 8.36], "Si72": [1.25, 0.56, 5.87], "Si73": [4.93, 6.43, 3.76], "Si74": [6.28, 8.32, 7.52], "Si75": [5.98, 10.22, 9.72], "Si76": [5.22, 0.94, 2.8], "Si77": [3.81, 9.92, 6.21], "Si78": [7.52, 7.58, 3.44], "Si79": [2.05, 8.69, 4.9], "Si80": [8.7, 0.21, 4.36], "Si81": [7.75, 2.52, 5.39], "Si82": [1.98, 3.71, 8.28], "Si83": [2.07, 6.41, 9.5], "Si84": [8.74, 4.54, 7.14], "Si85": [10.15, 4.77, 9.37], "Si86": [2.92, 3.82, 0.46], "Si87": [9.01, 7.86, 0.9], "Si88": [2.27, 0.89, 1.43], "Si89": [0.0, 9.91, 2.71], "Si90": [6.99, 4.6, 3.44], "Si91": [5.61, 5.08, 0.93], "Si92": [0.8, 1.6, 3.7], "Si93": [5.21, 1.77, 6.05], "Si94": [1.71, 4.5, 3.22], "Si95": [7.26, 9.9, 1.81], "Si96": [1.07, 9.98, 7.97], "Si97": [3.63, 7.11, 6.8], "Si98": [0.2, 2.86, 1.2], "Si99": [5.88, 4.57, 6.0], "Si100": [3.42, 4.32, 5.73], "Si101": [7.94, 2.22, 2.23], "Si102": [5.66, 2.2, 0.15], "Si103": [3.22, 6.58, 1.46], "Si104": [8.75, 5.05, 1.27], "Si105": [8.83, 8.81, 6.04], "Si106": [4.71, 7.31, 9.63], "Si107": [1.38, 8.93, 0.37], "Si108": [10.0, 7.84, 8.69], "Si109": [8.15, 6.4, 5.68], "Si110": [8.03, 1.26, 10.16], "Si111": [4.7, 8.87, 3.36], "Ga112": [1.0, 5.84, 5.91]}}, "gap_in_hse06_ev": 4.19, "gap_in_r2scan_ev": 3.3, "levels": [{"charges": "0/−1", "above_valence_edge_in_hse06_ev": 0.72, "below_conduction_edge_in_hse06_ev": 3.47, "above_valence_edge_in_r2scan_ev": 0.17, "notes_on_hse06": ["Here a carrier lies mainly on the film's atoms beyond the defect's first neighbours at charge 0, in a trap that the film has anyway or that the defect made."]}, {"charges": "−1/−2", "above_valence_edge_in_hse06_ev": 3.65, "below_conduction_edge_in_hse06_ev": 0.53, "above_valence_edge_in_r2scan_ev": 2.97, "notes_on_hse06": ["Here a carrier lies mainly on the film's atoms beyond the defect's first neighbours at charge −2, in a trap that the film has anyway or that the defect made."]}, {"charges": "−2/−3", "above_valence_edge_in_hse06_ev": 4.2, "below_conduction_edge_in_hse06_ev": -0.01, "above_valence_edge_in_r2scan_ev": 3.6, "notes_on_hse06": ["Here it lies above the conduction edge, so charge −3 is at best metastable.", "Here a carrier lies mainly on the film's atoms beyond the defect's first neighbours at charge −2 and −3, in a trap that the film has anyway or that the defect made."]}], "states_in_hse06": [{"charge": "0", "unpaired_electrons": 1, "carriers": "some trapped elsewhere in the film", "lowest_of_the_charges_tried_at_fermi_levels": "below 0.72 eV", "formation_energy_in_r2scan_ev": 2.2, "bonds_of_the_added_Ga": "N at 1.85, N at 1.92, N at 1.96, N at 1.97 Å", "atoms_with_most_spin": [{"atom": "N22", "spin": 0.8, "from_the_added_atom_angstrom": 6.9, "bonds": "Si at 1.71, Si at 1.73 Å"}], "other_minima": [{"uncorrected_energy_over_this_in_hse06_ev": 0.61, "unpaired_electrons": 1, "carriers": "on or beside the defect"}], "unpaired_electrons_tried_in_either_method": [1], "starts": {"HSE06": 3, "r²SCAN": 9}, "largest_force_ev_per_angstrom": 0.055, "relaxed_positions_of_atoms_that_moved_over_0.15_angstrom": {"N20": [9.51, 5.71, 6.28], "N22": [6.91, 2.39, 9.96], "N26": [2.14, 4.58, 6.81], "N28": [7.11, 5.22, 6.75]}}, {"charge": "−1", "unpaired_electrons": 0, "lowest_of_the_charges_tried_at_fermi_levels": "above 0.72 eV and below 3.65 eV", "formation_energy_in_r2scan_ev": 2.37, "correction_included_in_hse06_ev": 0.17, "bonds_of_the_added_Ga": "N at 1.85, N at 1.92, N at 1.97, N at 1.97 Å", "unpaired_electrons_tried_in_either_method": [0], "starts": {"HSE06": 1, "r²SCAN": 8}, "largest_force_ev_per_angstrom": 0.039, "relaxed_positions_of_atoms_that_moved_over_0.15_angstrom": {"N20": [9.51, 5.72, 6.28], "N26": [2.14, 4.59, 6.81]}}, {"charge": "−2", "unpaired_electrons": 1, "carriers": "some trapped elsewhere in the film", "lowest_of_the_charges_tried_at_fermi_levels": "above 3.65 eV", "formation_energy_in_r2scan_ev": 5.34, "correction_included_in_hse06_ev": 0.75, "bonds_of_the_added_Ga": "N at 1.86, N at 1.91, N at 1.94, N at 1.97 Å", "atoms_with_most_spin": [{"atom": "Si97", "spin": 0.55, "from_the_added_atom_angstrom": 3.1, "bonds": "N at 1.73, N at 1.74, N at 1.78 Å"}, {"atom": "N34", "spin": 0.12, "from_the_added_atom_angstrom": 3.8, "bonds": "Si at 1.72, Si at 1.74, Si at 1.80 Å"}], "other_minima": [{"uncorrected_energy_over_this_in_hse06_ev": 1.31, "unpaired_electrons": 1}], "unpaired_electrons_tried_in_either_method": [1], "starts": {"HSE06": 2, "r²SCAN": 13}, "largest_force_ev_per_angstrom": 0.044, "relaxed_positions_of_atoms_that_moved_over_0.15_angstrom": {"N20": [9.52, 5.72, 6.27], "N32": [3.25, 7.21, 8.71], "N34": [4.67, 5.6, 5.2], "N57": [2.12, 7.39, 0.49], "Si97": [3.58, 7.12, 7.0]}}, {"charge": "−3", "unpaired_electrons": 0, "carriers": "some trapped elsewhere in the film", "formation_energy_in_r2scan_ev": 8.95, "correction_included_in_hse06_ev": 1.78, "bonds_of_the_added_Ga": "N at 1.85, N at 1.90, N at 1.95, N at 1.97 Å", "shortest_new_or_shortened_unbridged_contacts_between_the_films_cations": ["Si97–Si100 at 2.52 Å"], "trapped_pairs": [{"what": "a pair of electrons", "mainly_on": [{"atom": "Si97", "share": 0.3, "from_the_added_atom_angstrom": 3.0, "bonds": "N at 1.77, N at 1.78, N at 1.87, Si at 2.52 Å"}, {"atom": "N34", "share": 0.15, "from_the_added_atom_angstrom": 4.0, "bonds": "Si at 1.66, Si at 1.69, Si at 1.87 Å"}, {"atom": "N26", "share": 0.12, "from_the_added_atom_angstrom": 1.9, "bonds": "Si at 1.71, Si at 1.74, Ga at 1.90 Å"}, {"atom": "Si100", "share": 0.11, "from_the_added_atom_angstrom": 2.8, "bonds": "N at 1.74, N at 1.78, N at 1.86, N at 1.87, Si at 2.52 Å"}]}], "other_minima": [{"uncorrected_energy_over_this_in_hse06_ev": 0.35, "unpaired_electrons": 2, "carriers": "some away from the defect"}], "unpaired_electrons_tried_in_either_method": [0, 2], "starts": {"HSE06": 2, "r²SCAN": 21}, "largest_force_ev_per_angstrom": 0.013, "relaxed_positions_of_atoms_that_moved_over_0.15_angstrom": {"N1": [3.05, 2.5, 8.59], "N20": [9.5, 5.73, 6.26], "N26": [1.97, 4.4, 6.74], "N32": [3.23, 7.19, 8.69], "N33": [0.83, 5.76, 3.98], "N34": [4.83, 5.61, 5.07], "N57": [2.12, 7.38, 0.49], "N59": [5.67, 5.21, 2.54], "Si73": [5.06, 6.42, 3.64], "Si97": [3.55, 6.91, 6.97], "Si99": [5.88, 4.53, 5.84], "Si100": [3.48, 4.62, 5.9]}}]}